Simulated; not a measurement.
{"formula": "Ba2RhPt", "space_group": "Amm2", "property": "optical response and colour of a metal", "method": {"name": "r²SCAN", "program": "dft", "known_error": "In our tests on 21 metals, its reflectance near 633 nm missed the measured one by 4 percentage points in the median, but by 19 to 28 in copper, TiN and AuAl₂, and in an earlier test by 38 in VN."}, "notes": ["The spectrum is that of independent particles, without local fields or spin–orbit coupling. The free electrons' damping isn't calculated, but taken as 0.1 eV. The transitions between bands are smeared by 0.1 eV, and their lifetimes, which would smooth peaks and dips, are left out.", "A reflectance is a flat surface's at normal incidence, and the colour is that of its mirror reflection in daylight. They and ε are means over polarisations. The film is free-standing and has that mean ε, and the sunlight is AM1.5G. The sphere is far smaller than the wavelength, and a value for a range is a mean over photon energy.", "The lowest plasmon is taken as the first energy at which ε₁ rises through zero with an ε₂ under 2, or under 5 if that zero is sharp. The strongest peak of energy loss can lie far higher."], "caution": "The crystal's structure or ground state is in some doubt; see the notes after the results.", "structure": {"cell": {"a": 4.817, "b": 4.805, "c": 10.712}, "sites": [["Ba", "2a", 0, 0, 0], ["Ba", "2b", 0.5, 0, 0.2892], ["Rh", "2a", 0, 0, 0.6737], ["Pt", "2b", 0.5, 0, 0.5988]], "relaxed_in": "r²SCAN", "starting_structure": "a calculated one from the Alexandria database"}, "values": {"unscreened_plasma_energy_of_free_electrons_eV": 3.12, "least_unscreened_plasma_energy_over_polarisations_eV": 1.93, "polarisation_of_plasmon_and_onset": "along a", "lowest_plasmon_eV": 7.2, "interband_onset_eV": null, "reflectance_percent": {"450 nm": 45, "550 nm": 41, "633 nm": 43, "650 nm": 44}, "permittivity_at_633_nm": {"ε1": 5.3, "ε2": 14}, "interband_ε2": {"0.5 eV": 6.4, "0.75 eV": 8.7, "1 eV": 10, "1.25 eV": 11, "1.5 eV": 13, "2 eV": 13, "3 eV": 10, "5 eV": 5.0}, "colour_CIELAB": {"L*": 71, "a*": 2, "b*": -3, "C*": 3}, "sunlight_absorbed_by_an_opaque_piece_percent": 57, "daylight_through_a_10_nm_film_percent": 34, "width_of_hyperbolic_range_eV": 0.0, "absorption_of_a_small_sphere_in_water_um2_per_um3": {"400 to 700 nm": 14, "700 to 1350 nm": 5.3}, "mean_interband_ε2_from_800_to_2500_nm": 9.8}, "ground_state": {"method": "r²SCAN", "program": "dft", "energy_above_hull_meV_per_atom": 51, "magnetic_order": "none"}, "notes_on_the_results": {"notes": ["The free electrons' plasma energy is 3.12 eV (4.5 along a, 2.2 along b and 1.9 along c). The plasmon is given for light polarised along a, where the crystal conducts best. That polarisation's ε₁ first rises through zero at 1.02 eV, but with an ε₂ of 17 that is too damped to count as a plasmon. The lowest zero that is sharp, or has little loss, is the plasmon at 7.20 eV. By axis, the lowest plasmons are: 7.20 eV (a zero at 1.02 eV is too damped) along a, none under 8 eV (a zero at 0.51 eV is too damped) along b and none under 8 eV (a zero at 0.49 eV is too damped) along c.", "Up to 8 eV, the mean ε₂ of the transitions between bands has a local peak of 14 at 1.7 eV. For light polarised along a, the ε₂ of the transitions between bands is already over 1 at 0.3 eV, the lowest energy that is looked at, so no onset is given. A clear window, in which it stays under 1 just above the plasmon, is looked for only where the plasmon lies under 5 eV.", "At 633 nm, by axis, ε is −1.3 + 19i along a, 6.8 + 12i along b and 10 + 9.6i along c. Depending on the polarisation, it reflects 54% along a, 39% along b and 37% along c, a contrast of 18 points by the unrounded values.", "The absorption of a small sphere of it in water has no strong, clear peak between 0.5 and 5 eV, but rises to 89 μm² per μm³ by 5 eV. The sphere's plasmon needs ε₁ near −3.5 and a small ε₂.", "From 1.86 eV to 4.31 eV, ε₁ is negative for one polarisation and positive for another, and that is the widest of several such stretches. But to count as hyperbolic it has to be larger in size than ε₂ in both, and no such range is 0.05 eV wide. Within that stretch it comes nearest at 2.85 eV, where ε is −6.3 + 11i along a, 5.4 + 10i along b and 7.5 + 12i along c.", "The remaining notes are on the crystal's structure and ground state.", "Another structure of this formula, one from Alexandria in space group R3m, lies 50 meV per atom below the crystal."]}, "run_times": {"this_property": ["r²SCAN single point with independent-particle optics (4 atoms, 480 k-points, 240-point k-mesh for the optics, 82 bands, k·p interpolation between the k-points): 41 s on 4 vCPUs (AMD EPYC)."]}}